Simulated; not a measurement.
{"series": "F going under CoSi(100)", "what_changes": "the coverage", "about": "These values are gathered from the members' own records, and the series may have further members that aren't given here. A pair of members is compared in the methods that have both. The methods disagree on it if two put it in opposite orders, each by more than any stated margin, and it's otherwise too close to tell if one is within that margin. Signs are counted likewise. A percentage is null where the mean size is within the margin. Agreement between methods doesn't show that they're right.", "quantities": [{"quantity": "the shallow state's energy over that on the face, in eV", "methods_and_checks": ["Plane-wave PAW DFT in VASP 6.6.1, with its usual datasets at 450 eV. rev-vdW-DF2 made the structures, from the proposals of the learned potential PET-MAD. RPBE, BEEF-vdW and r²SCAN+rVV10 are single points on those, with all lengths scaled to each one's own lattice. The face is an ideal one, in a small cell with no other defect, and energies are electronic unless they say otherwise. The shallow zone is the first 2 to 3 Å under the face, and the deep one the next as many. The values are for one atom going under, while any others stay on the face. Our check against measurements, mostly quoted ones, had only lone atoms in pure metals, with no halogen and only two on a lattice site. It added the interstitials' zero-point energies. For the deepest H's energy against the enthalpy of solution in the bulk, in 14 cases (H), rev-vdW-DF2 was off by a mean 0.11 eV (24% of their mean size), and by 21% in the changes between them, which met our mark. The first figure is 42% in RPBE, 52% in BEEF-vdW and 23% in r²SCAN+rVV10. For the face's state against the deepest, beside the enthalpy of segregation, in 15 cases (C, S, Si and H), rev-vdW-DF2 was off by a mean 0.29 eV (23% of their mean size), and by 56% in the changes between them, which missed our mark. The first figure is 25% in RPBE, 25% in BEEF-vdW and 30% in r²SCAN+rVV10. Those on a lattice site were off by 0.70 eV (50%) and 0.75 eV (79%), against measurements that we had marked beforehand as weak. For the barriers against measured ones, most of which are of diffusion in the bulk and were set beside the inner hop's, in 15 cases (C, H, N and O), rev-vdW-DF2 was off by a mean 0.24 eV (18% of their mean size), and by 34% in the changes between them, which missed our mark. The first figure is 17% in RPBE, 19% in BEEF-vdW and 19% in r²SCAN+rVV10."], "members": [{"member": "1.3 on each nm²", "note": "The clean slab may be a magnet, as its test with spin gave no usable energy.", "rev-vdW-DF2": 4.94, "RPBE": 5.28, "BEEF-vdW": 5.26, "r²SCAN+rVV10": 5.35}, {"member": "5.1 on each nm²", "note": "The clean slab may be a magnet, as its test with spin gave no usable energy. The deep state isn't the lowest that was found. A structure with one of the film's atoms moved by over 1.5 Å lies 0.61 eV lower, in rev-vdW-DF2 on the structures' mesh, and such structures weren't sought for themselves.", "rev-vdW-DF2": 4.46, "RPBE": 4.85, "BEEF-vdW": 4.76, "r²SCAN+rVV10": 4.88}], "agreement": {"margin": 0.05, "all methods": {"on_each_member's_sign": {"agree": 2, "disagree": 0}, "on_each_pair's_order": {"agree": 1, "disagree": 0}}, "RPBE against rev-vdW-DF2": {"on_each_member's_sign": {"agree": 2, "disagree": 0}, "on_each_pair's_order": {"agree": 1, "disagree": 0}, "mean_difference": 0.365, "mean_absolute_difference_as_percent_of_the_mean_size": 7.8, "mean_absolute_difference_in_changes_between_members_as_percent_of_their_mean_size": 10.4}, "BEEF-vdW against rev-vdW-DF2": {"on_each_member's_sign": {"agree": 2, "disagree": 0}, "on_each_pair's_order": {"agree": 1, "disagree": 0}, "mean_difference": 0.31, "mean_absolute_difference_as_percent_of_the_mean_size": 6.6, "mean_absolute_difference_in_changes_between_members_as_percent_of_their_mean_size": 4.2}, "r²SCAN+rVV10 against rev-vdW-DF2": {"on_each_member's_sign": {"agree": 2, "disagree": 0}, "on_each_pair's_order": {"agree": 1, "disagree": 0}, "mean_difference": 0.415, "mean_absolute_difference_as_percent_of_the_mean_size": 8.8, "mean_absolute_difference_in_changes_between_members_as_percent_of_their_mean_size": 2.1}}}, {"quantity": "the deep state's energy over that on the face, in eV", "methods_and_checks": ["Plane-wave PAW DFT in VASP 6.6.1, with its usual datasets at 450 eV. rev-vdW-DF2 made the structures, from the proposals of the learned potential PET-MAD. RPBE, BEEF-vdW and r²SCAN+rVV10 are single points on those, with all lengths scaled to each one's own lattice. The face is an ideal one, in a small cell with no other defect, and energies are electronic unless they say otherwise. The shallow zone is the first 2 to 3 Å under the face, and the deep one the next as many. The values are for one atom going under, while any others stay on the face. Our check against measurements, mostly quoted ones, had only lone atoms in pure metals, with no halogen and only two on a lattice site. It added the interstitials' zero-point energies. For the deepest H's energy against the enthalpy of solution in the bulk, in 14 cases (H), rev-vdW-DF2 was off by a mean 0.11 eV (24% of their mean size), and by 21% in the changes between them, which met our mark. The first figure is 42% in RPBE, 52% in BEEF-vdW and 23% in r²SCAN+rVV10. For the face's state against the deepest, beside the enthalpy of segregation, in 15 cases (C, S, Si and H), rev-vdW-DF2 was off by a mean 0.29 eV (23% of their mean size), and by 56% in the changes between them, which missed our mark. The first figure is 25% in RPBE, 25% in BEEF-vdW and 30% in r²SCAN+rVV10. Those on a lattice site were off by 0.70 eV (50%) and 0.75 eV (79%), against measurements that we had marked beforehand as weak. For the barriers against measured ones, most of which are of diffusion in the bulk and were set beside the inner hop's, in 15 cases (C, H, N and O), rev-vdW-DF2 was off by a mean 0.24 eV (18% of their mean size), and by 34% in the changes between them, which missed our mark. The first figure is 17% in RPBE, 19% in BEEF-vdW and 19% in r²SCAN+rVV10."], "members": [{"member": "1.3 on each nm²", "note": "The clean slab may be a magnet, as its test with spin gave no usable energy.", "rev-vdW-DF2": 5.6, "RPBE": 5.92, "BEEF-vdW": 5.91, "r²SCAN+rVV10": 6.15}, {"member": "5.1 on each nm²", "note": "The clean slab may be a magnet, as its test with spin gave no usable energy. The deep state isn't the lowest that was found. A structure with one of the film's atoms moved by over 1.5 Å lies 0.61 eV lower, in rev-vdW-DF2 on the structures' mesh, and such structures weren't sought for themselves.", "rev-vdW-DF2": 5.37, "RPBE": 5.69, "BEEF-vdW": 5.66, "r²SCAN+rVV10": 5.85}], "agreement": {"margin": 0.05, "all methods": {"on_each_member's_sign": {"agree": 2, "disagree": 0}, "on_each_pair's_order": {"agree": 1, "disagree": 0}}, "RPBE against rev-vdW-DF2": {"on_each_member's_sign": {"agree": 2, "disagree": 0}, "on_each_pair's_order": {"agree": 1, "disagree": 0}, "mean_difference": 0.32, "mean_absolute_difference_as_percent_of_the_mean_size": 5.8, "mean_absolute_difference_in_changes_between_members_as_percent_of_their_mean_size": 0.0}, "BEEF-vdW against rev-vdW-DF2": {"on_each_member's_sign": {"agree": 2, "disagree": 0}, "on_each_pair's_order": {"agree": 1, "disagree": 0}, "mean_difference": 0.3, "mean_absolute_difference_as_percent_of_the_mean_size": 5.5, "mean_absolute_difference_in_changes_between_members_as_percent_of_their_mean_size": 8.7}, "r²SCAN+rVV10 against rev-vdW-DF2": {"on_each_member's_sign": {"agree": 2, "disagree": 0}, "on_each_pair's_order": {"agree": 1, "disagree": 0}, "mean_difference": 0.515, "mean_absolute_difference_as_percent_of_the_mean_size": 9.4, "mean_absolute_difference_in_changes_between_members_as_percent_of_their_mean_size": 30.4}}}]}